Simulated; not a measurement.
{"formula": "La8MgCo4", "space_group": "C2/m", "property": "magnetic ground state among collinear orders", "method": {"name": "r²SCAN", "program": "dft", "known_error": "On metals of V to Ni other than oxides and halides in our tests, it told rightly whether a magnet has a net moment or is an antiferromagnet in 82 of 96, made strong magnets' net moments 14% too large on average, and gave moments to 13 of 22 that have no magnetic order. Its competing phases and elements may have used any of our builds. Put on one zero, their energies agreed within 0.13 meV per atom in nine of ten, but about one magnetic run in fifty ended in another state."}, "notes": ["r²SCAN puts the magnetic metals Cr, Fe and Co too low in energy beside many of their compounds, so one that has been made can seem unstable, most of all where that element is among its competing phases."], "structure": {"cell": {"a": 19.341, "b": 4.104, "c": 13.374, "beta": 132.91}, "sites": [["La", "4i", 0.0497, 0, 0.7364], ["La", "4i", 0.2977, 0, 0.93], ["La", "4i", 0.3525, 0, 0.6717], ["La", "4i", 0.3549, 0, 0.407], ["Mg", "2a", 0, 0, 0], ["Co", "4i", 0.1446, 0, 0.4651], ["Co", "4i", 0.337, 0, 0.1824]], "relaxed_in": "r²SCAN", "starting_structure": "a calculated one from the Alexandria database"}, "values": {"magnetic_order": "none", "kind_of_order_is_decided_in_this_method": true, "net_moment_μB_per_formula_unit": 0.0}, "ground_state": {"method": "r²SCAN", "program": "dft", "energy_above_hull_meV_per_atom": 105}, "notes_on_the_results": {"notes": ["No lower state came from starting with parallel or opposed spins."]}}